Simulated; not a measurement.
{"formula": "La3P2O", "space_group": "Pnma", "property": "relaxed structure and formation energy", "method": {"name": "r²SCAN", "program": "dft", "known_error": "On compounds other than oxides and halides in our tests, it missed measured formation enthalpies by 0.06 eV per atom and volumes by 1.6% on average. Its competing phases and elements may have used any of our builds. Put on one zero, their energies agreed within 0.13 meV per atom in nine of ten, but about one magnetic run in fifty ended in another state."}, "notes": ["A learned potential took the relaxation's first steps, and DFT finished it. No distortion of lower symmetry was looked for, except any that an order of spins or orbitals brings, so the crystal may be unstable against one.", "The hull is built from a list of measured and predicted phases of these elements, in the same method. Most of those were relaxed by a learned potential and then loosely by DFT, which in a few left the potential's cell as it was.", "The states at the Fermi level are averaged over about 0.1 eV.", "A label such as La1 counts that element's sites, in the structure's order.", "The formation energy is relative to double hcp La, black P (measured enthalpies usually start from red P or else from white P, which lies higher) and O₂ molecules.", "Our list of phases has no other structure of this formula, so none was compared."], "values": {"formation_energy_eV_per_atom": -2.195, "energy_above_hull_meV_per_atom": 53, "cohesive_energy_eV_per_atom": 5.76, "band_gap_eV": 0.0, "states_at_fermi_level_per_eV_per_atom": 0.76, "unenhanced_sommerfeld_coefficient_mJ_per_K2_per_mol_of_atoms": 1.79, "density_g_per_cm3": 5.48, "volume_Å3_per_atom": 24.98, "magnetic_order": "none", "dimensions_of_bonding": 3, "is_polar": false, "nearest_neighbours_Å": {"La–O": 2.31, "La–P": 2.97}, "neighbours": {"La1": "1 O at 2.36 Å and 5 P (2 at 3.06, 2 at 3.10 and 1 at 3.23 Å) [LaOP₅ octahedron, uneven bonds, angles 80 to 98°]", "La2": "2 O at 2.41 Å (120° apart), 4 P (1 at 3.08, 2 at 3.12 and 1 at 3.15 Å) and 1 La at 3.63 Å [1 more P at 4.02 Å]", "La3": "1 O at 2.31 Å, 5 P (2 at 2.97, 2 at 3.24 and 1 at 3.42 Å) and 6 La at 3.63 to 3.95 Å [LaOP₅ octahedron, uneven bonds, angles 76 to 104°]", "P1": "7 La at 3.06 to 3.24 Å", "P2": "7 La at 2.97 to 3.42 Å", "O": "4 La (1 at 2.31, 1 at 2.36 and 2 at 2.41 Å)"}, "lowest_mixture_of_other_formulas": [{"formula": "La6P5", "space_group": "C2/m", "share_of_atoms": 0.611, "formation_energy_eV_per_atom": -1.673, "structure_is_from": "Alexandria"}, {"formula": "La2O3", "space_group": "P-3m1", "share_of_atoms": 0.278, "formation_energy_eV_per_atom": -3.683, "structure_is_from": "the Materials Project"}, {"formula": "LaP", "space_group": "Fm-3m", "share_of_atoms": 0.111, "formation_energy_eV_per_atom": -1.823, "structure_is_from": "the Materials Project"}], "energy_above_that_mixture_meV_per_atom": 53}, "structure": {"cell": {"a": 11.718, "b": 4.183, "c": 12.23}, "sites": [["La", "4c", 0.0635, 0.25, 0.1345], ["La", "4c", 0.2275, 0.25, 0.8063], ["La", "4c", 0.3753, 0.25, 0.0672], ["P", "4c", 0.3205, 0.25, 0.4902], ["P", "4c", 0.496, 0.25, 0.8123], ["O", "4c", 0.2479, 0.25, 0.2111]], "relaxed_in": "r²SCAN", "before_relaxation": {"source": "a calculated one from the Alexandria database", "space_group": "Pnma", "cell": {"a": 11.689, "b": 4.174, "c": 12.261}, "sites": [["La", "4c", 0.0637, 0.25, 0.1334], ["La", "4c", 0.2277, 0.25, 0.8077], ["La", "4c", 0.3763, 0.25, 0.0685], ["P", "4c", 0.32, 0.25, 0.4904], ["P", "4c", 0.4963, 0.25, 0.8106], ["O", "4c", 0.2481, 0.25, 0.2116]]}}, "notes_on_the_results": {"notes": ["Through its 5 P and 1 O, La1 shares a face with 1 La, edges with 10 La, and corners with 10 La (La–P–La 123 to 163°). Through its 4 P and 2 O, La2 shares a face with 1 La, edges with 9 La, and corners with 9 La (La–P–La 121 to 163°). Through its 5 P and 1 O, La3 shares faces with 2 La, edges with 7 La, and corners with 13 La (La–P–La 121 to 160°).", "The relaxed crystal is itself among the listed phases, one from Alexandria.", "No lower state came from starting with parallel or opposed spins. The first, coarse run had moments, which died in the relaxation."]}, "run_times": {"relaxation_and_ground_state": ["The learned potential PET-MAD, first guess at the structure, which DFT may not use (24 atoms): 18 s on 4 vCPUs (AMD EPYC).", "r²SCAN single point (24 atoms, 20 k-points, spin-polarised): 66 s on 4 vCPUs (Intel Xeon).", "r²SCAN single point, 14 runs: from 6 s (24 atoms, 81 k-points, light settings) to 55 s (24 atoms, 81 k-points, spin-polarised, light settings) on 16 vCPUs, summing to 7.7 min.", "r²SCAN relaxation (24 atoms, 84 k-points, spin-polarised, 5 steps): 44 s on 16 vCPUs (AMD EPYC).", "r²SCAN single point with band energies (24 atoms, 84 k-points, bands at 94 k-points): 28 s on 16 vCPUs (AMD EPYC).", "Together these used 2.5 vCPU-hours."]}}